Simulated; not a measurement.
{"formula": "K2Cd2PuTe4", "space_group": "C2/m", "property": "electric field gradients and quadrupole couplings", "method": {"name": "r²SCAN+rVV10", "program": "dft", "known_error": "In our tests on 74 crystals, none a known magnet or with a U, 83 quadrupole couplings lay typically 10% from the measured ones, but small ones can be far off, and in four salts with nearly degenerate d orbitals Fe's Mössbauer splittings were mostly 1.6 to 3 times too large."}, "notes": ["The gradients are for atoms at rest. Vzz is the tensor's principal value of largest size. A coupling is the size of eQVzz/h, for the isotope's tabulated quadrupole moment Q (Stone, IAEA, INDC(NDS)-0833, 2021). A site's number counts its element's sites in the structure's order.", "Spin–orbit coupling is left out, which can move the gradients at and beside Pu and Te. In our tests it moved some heavy elements' by next to nothing, and Bi's in Bi₂Se₃ by over half.", "The gradients are those of the magnetic state, whose order, uneven filling of the orbitals or slight distortion can give a site a gradient or an asymmetry that the structure's symmetry forbids. Where it makes a site's atoms differ, the largest is given. An NQR line leaves out the hyperfine field of that order, which would split it.", "The remaining notes are on the crystal's structure and ground state.", "A partly filled 5f shell has several states in r²SCAN, and a calculation can end in one that is up to 0.1 eV per atom above the lowest, with another gap and another ranking of the magnetic orders. In our tests, r²SCAN's volumes for metals with moments on plutonium ran from 6% too small to 10% too large.", "The ground state's moments on plutonium are the spins alone, without the orbital moments that spin–orbit coupling brings. The real moments on plutonium, and their order, may be quite different, and in many such metals they vanish.", "DFT can miss strong correlation in the 5f bands of plutonium, so the real states at the Fermi level may be quite different.", "r²SCAN+rVV10 can give a metal moments that are too large, or that the real one lacks, and can choose the wrong order."], "caution": "Some of these results are doubtful; see the notes after them.", "structure": {"cell": {"a": 16.705, "b": 4.604, "c": 8.494, "beta": 109.05}, "sites": [["K", "4i", 0.125, 0, 0.559], ["Cd", "4i", 0.332, 0, 0.014], ["Pu", "2a", 0, 0, 0], ["Te", "4i", 0.2093, 0, 0.2011], ["Te", "4i", 0.4923, 0, 0.2566]], "relaxed_in": "r²SCAN+rVV10", "starting_structure": "a calculated one from the Alexandria database"}, "values": {"sites": {"K": {"Vzz_1e21_V_per_m2": 0.25, "asymmetry": 0.1, "Vzz_axis": "at 71° to its shortest bond (to Te)", "isotope": "39K", "quadrupole_coupling_size_MHz": 0.369, "highest_NQR_line_MHz": 0.185}, "Cd": {"Vzz_1e21_V_per_m2": -4.67, "asymmetry": 0.59}, "Pu": {"Vzz_1e21_V_per_m2": null}, "Te1": {"Vzz_1e21_V_per_m2": -13.8, "asymmetry": 0.22}, "Te2": {"Vzz_1e21_V_per_m2": 28.4, "asymmetry": 0.17}}}, "ground_state": {"method": "r²SCAN+rVV10", "program": "dft", "energy_above_hull_meV_per_atom": 67, "magnetic_order": "antiferromagnetic", "kind_of_order_is_decided_in_this_method": false}, "notes_on_the_results": {"notes": ["In 10²¹ V/m², Vzz comes out as +12.4 (asymmetry 0.63) at Pu. That isn't given as a value, since the f shell may be partly filled, and this calculation can't be relied on for which of its orbitals are filled.", "At Cd, Te1 and Te2, a coarser mesh of k-points may change the gradient by up to a quarter, or by 0.04 × 10²¹ V/m² where it is small.", "The remaining notes are on the crystal's structure and ground state.", "The magnetic order is undecided, since the lowest states are too close to rank with confidence.", "Spin–orbit coupling takes the ground state's density of states at the Fermi level from 0.29 to 0.23 per eV per atom."]}, "run_times": {"this_property": ["r²SCAN+rVV10 single point with electric field gradients, 2 runs (18 atoms, spin-polarised): 5.0 min (225 k-points) and 7.8 min (400 k-points) on 16 vCPUs (Intel Xeon)."]}}